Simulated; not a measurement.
{"formula": "Ag5Au6Sn", "space_group": "Immm", "property": "electric field gradients and quadrupole couplings", "method": {"name": "r²SCAN", "program": "dft", "known_error": "These runs use's own PAW data, which differ from the ground state's."}, "notes": ["The gradients are for atoms at rest. Vzz is the tensor's principal value of largest size. A coupling is the size of eQVzz/h, for the isotope's tabulated quadrupole moment Q (Stone, IAEA, INDC(NDS)-0833, 2021). A site's number counts its element's sites in the structure's order.", "Spin–orbit coupling is left out, which can move the gradients at and beside Au and Sn. In our tests it moved some heavy elements' by next to nothing, and Bi's in Bi₂Se₃ by over half."], "caution": "Some of these results are doubtful; see the notes after them.", "values": {"sites": {"Ag1": {"Vzz_1e21_V_per_m2": null}, "Ag2": {"Vzz_1e21_V_per_m2": -3.12, "asymmetry": 0.0}, "Ag3": {"Vzz_1e21_V_per_m2": -1.41, "asymmetry": 0.56}, "Au1": {"Vzz_1e21_V_per_m2": -5.29, "asymmetry": 0.88, "Vzz_axis": "along c", "isotope": "197Au", "quadrupole_coupling_size_MHz": 69.9, "highest_NQR_line_MHz": 39.3}, "Au2": {"Vzz_1e21_V_per_m2": 4.29, "asymmetry": 0.69, "Vzz_axis": "at 37° to its shortest bond (to Ag)", "isotope": "197Au", "quadrupole_coupling_size_MHz": 56.7, "highest_NQR_line_MHz": 30.5}, "Sn": {"Vzz_1e21_V_per_m2": null}}}, "structure": {"cell": {"a": 4.186, "b": 8.151, "c": 12.56}, "sites": [["Ag", "2a", 0, 0, 0], ["Ag", "4i", 0, 0, 0.3265], ["Ag", "4j", 0.5, 0, 0.1634], ["Au", "4h", 0, 0.2502, 0.5], ["Au", "8l", 0, 0.2505, 0.1679], ["Sn", "2d", 0.5, 0, 0.5]], "relaxed_in": "r²SCAN", "starting_structure": "a calculated one from the Alexandria database"}, "ground_state": {"method": "r²SCAN", "program": "dft", "energy_above_hull_meV_per_atom": 32, "magnetic_order": "none"}, "notes_on_the_results": {"notes": ["In 10²¹ V/m², Vzz comes out as −0.63 (asymmetry 0.09) at Ag1 and +1.39 (asymmetry 0.57) at Sn. That isn't given as a value, since it changes much with the k-points.", "At Au1, a coarser mesh of k-points changes the gradient by 6%.", "By Löwdin's projections in the DFT code, Au1's d orbitals hold 9.76 electrons, and dxy + dx²−y² − (dxz + dyz)/2 − dz² is −0.03, with z along the axis of Vzz; Au2's d orbitals hold 9.78 electrons, and dxy + dx²−y² − (dxz + dyz)/2 − dz² is 0.00, with z along the axis of Vzz. These counts move charge from anions to cations, so they compare only between sites with like neighbours, and to about 0.03 electron. A positive imbalance makes Vzz more positive, but uneven p orbitals, which aren't counted, often outweigh it.", "The gradient at Au1 and Au2 is less sure than the known error says. Those of linear gold(I) were 11 to 38% too small, and those of square-planar gold(III) up to 1.9 mm/s off, most of all where the measured one is near zero.", "At Ag2 and Ag3, a coarser mesh of k-points may change the gradient by up to a quarter, or by 0.04 × 10²¹ V/m² where it is small.", "Where the asymmetry is near 1, Vzz's sign and axis say little."]}, "run_times": {"this_property": ["r²SCAN single point with electric field gradients (12 atoms, 864 k-points): 2.0 min on 4 vCPUs (Intel Xeon).", "r²SCAN single point with electric field gradients on a coarser k-mesh as a check (12 atoms, 384 k-points): 20 s on 4 vCPUs (Intel Xeon).", "r²SCAN single point (12 atoms, 384 k-points): 97 s on 4 vCPUs (Intel Xeon).", "Together these used 16 vCPU-minutes."]}}